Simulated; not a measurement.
{"formula": "Re2O7", "space_group": "P2_12_12_1", "property": "relaxed structure and ground state", "method": {"name": "PBE", "program": "VASP 6.6.1", "in_general": "The crystal is relaxed with density functional theory in VASP, a plane-wave PAW code, using PBE, a GGA functional, with spin. DFT starts from a learned potential's guess (PET-MAD or PET-OMat) where that lies near the starting structure, and from the starting structure too where the guess goes far. A few collinear magnetic orders are tried wherever a moment survives, and the relaxation keeps the starting symmetry unless such an order lowers it. All this is at 0 K, for perfectly ordered crystals, without zero-point energy, spin–orbit coupling, a Hubbard U or long-range dispersion forces. VASP gives the energies, forces and stresses, and our own optimiser moves the atoms and the cell, with the stress corrected for the finite cutoff."}, "values": {"volume_Å3_per_atom": 17.08, "density_g_per_cm3": 5.23, "formation_energy_eV_per_atom": -1.56, "band_gap_eV": 2.85, "least_direct_gap_eV": 2.85, "magnetic_order": "none"}, "structure": {"cell": {"a": 5.629, "b": 13.134, "c": 16.638}, "sites": [["Re", "4a", 0.046, 0.2358, 0.1485], ["Re", "4a", 0.0462, 0.4608, 0.852], ["Re", "4a", 0.1844, 0.0219, 0.8579], ["Re", "4a", 0.1892, 0.7961, 0.1423], ["O", "4a", -0.0124, 0.2617, 0.2729], ["O", "4a", -0.0115, 0.4872, 0.7278], ["O", "4a", -0.0099, 0.2138, 0.0493], ["O", "4a", -0.0098, 0.4377, 0.9512], ["O", "4a", 0.0409, 0.7699, 0.0553], ["O", "4a", 0.0305, 0.9974, 0.9442], ["O", "4a", 0.0559, 0.2743, 0.6436], ["O", "4a", 0.0625, 0.0497, 0.3589], ["O", "4a", 0.2295, 0.0726, 0.6465], ["O", "4a", 0.2309, 0.8473, 0.3526], ["O", "4a", 0.2532, 0.4415, 0.3556], ["O", "4a", 0.2682, 0.6436, 0.3264], ["O", "4a", 0.2683, 0.8689, 0.6736], ["O", "4a", 0.2464, 0.3336, 0.1457]], "relaxed_in": "PBE", "starting_structure": "a measured one from the Crystallography Open Database", "before_relaxation": {"space_group": "P2_12_12_1", "cell": {"a": 5.448, "b": 12.508, "c": 15.196}, "sites": [["Re", "4a", 0.0629, 0.2326, 0.1363], ["Re", "4a", 0.0656, 0.4749, 0.8697], ["Re", "4a", 0.1745, 0.0262, 0.8573], ["Re", "4a", 0.192, 0.7803, 0.1365], ["O", "4a", 0.011, 0.2522, 0.2725], ["O", "4a", 0.013, 0.5006, 0.7349], ["O", "4a", 0.017, 0.2157, 0.0273], ["O", "4a", 0.019, 0.4482, 0.9747], ["O", "4a", 0.033, 0.7372, 0.0437], ["O", "4a", 0.037, 0.9853, 0.9504], ["O", "4a", 0.042, 0.2904, 0.65], ["O", "4a", 0.079, 0.052, 0.3421], ["O", "4a", 0.217, 0.0837, 0.6313], ["O", "4a", 0.231, 0.8386, 0.3622], ["O", "4a", 0.234, 0.4191, 0.3822], ["O", "4a", 0.238, 0.6261, 0.3375], ["O", "4a", 0.245, 0.8753, 0.6628], ["O", "4a", 0.25, 0.3394, 0.1359]]}}, "measured": ["Measured at an unlisted temperature: a = 5.448 Å, b = 12.508 Å and c = 15.196 Å (Krebs et al., Inorganic Chemistry 8, 436, 1969; COD 4343785). The relaxed volume is 18.8% larger. In the measured cell, the relaxed fractional coordinates put the farthest atom 0.50 Å from its measured place. One Re atom's 4 nearest O in the measured crystal lie at a mean of 1.79 Å, and in the relaxed one the same atoms lie at a mean of 1.83 Å. Either the calculation or the measurement may be at fault, since published coordinates are often much less sure than the cell."], "notes_on_the_results": {"notes": ["Relaxed Re₂O₇: space group P2_12_12_1, 72 atoms in the primitive cell, 17.08 Å³ per atom, 5.23 g/cm³", "Neighbours: Re1 and Re2 have 6 O (3 at 1.71 to 1.78 and 3 at 2.12 to 2.18 Å) [ReO₆ octahedron, uneven bonds, angles 77 to 103°]. Re3 and Re4 have 4 O at 1.71 to 1.79 Å [ReO₄ tetrahedron]. O1, O2, O9, O10, O12 and O13 have 2 Re (1 at 1.78 to 1.79 and 1 at 2.12 to 2.18 Å) (148 to 155° apart). O3, O4, O5, O6, O7, O8, O11 and O14 have 1 Re at 1.71 Å. The shortest Re–Re distance is 3.77 Å.", "The strongest bonds, judged by their lengths, form layers, and the shortest contact between those is O–O at 3.23 Å.", "DFT ends in this structure from a learned potential's guess, which lay near the starting structure.", "Formation energy: −1.560 eV per atom, from hcp Re (space group P6_3/mmc) and O₂ molecules.", "Magnetism: no moments survive from a start with parallel spins.", "Band gap (PBE): 2.85 eV, direct, at Γ."]}, "run_times": {"this_calculation": ["The learned potential PET-MAD, first guess at the structure, which DFT may not use (72 atoms): 17 s on 4 vCPUs (Intel Xeon).", "VASP, PBE single point (72 atoms, 6 k-points, spin-polarised, light settings): 13 min on 32 vCPUs (Intel Xeon).", "The learned potential PET-OMat, finite-difference Hessian to precondition DFT's relaxation, 3 runs (72 atoms): 21 to 24 s each on 4 vCPUs (Intel Xeon), summing to 68 s.", "VASP, PBE relaxation, 3 runs (72 atoms): from 56 min (6 k-points, 7 steps) to 2.9 h (20 k-points, 5 steps) on 32 vCPUs (AMD EPYC), summing to 6.1 h.", "VASP, PBE single point with band energies (72 atoms, 8 k-points, bands at 30 k-points): 56 min on 32 vCPUs (AMD EPYC).", "Together these used 231 vCPU-hours."]}}